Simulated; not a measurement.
{"formula": "K2TeO3", "space_group": "P-3", "property": "point defect", "of": {"defect": "K vacancy", "site": ["K", "1b", 0, 0, 0.5]}, "method": {"name": "r²SCAN supercell at one k-point, searched from several starting structures in PBEsol, corrected for its size, and set against HSE06's band edges", "program": "VASP 6.6.1, with our DFT code for the band edges and the permittivity, and pydefect 0.10.1 for the correction", "known_error": "This sort of defect wasn't checked systematically, but donors' levels deeper than 0.1 eV were 0.4 eV from measured ones on average, and anion vacancies' 0.6 eV, and localised holes were up to 0.8 eV too deep; formation energies were 0.5 eV off for Schottky and Frenkel pairs, nearly all in halides, and a like calculation of neutral oxygen vacancies was 0.8 eV off."}, "notes": ["The remaining notes are on the crystal's structure and ground state.", "The gap in r²SCAN is typically 20 to 30% too narrow, by our tests."], "caution": "Some of these results are doubtful; see the notes after them.", "structure": {"cell": {"a": 6.293, "c": 7.045}, "sites": [["K", "1a", 0, 0, 0], ["K", "1b", 0, 0, 0.5], ["K", "2d", "1/3", "2/3", 0.1211], ["Te", "2d", "1/3", "2/3", 0.6419], ["O", "6g", 0.1058, 0.3792, 0.7635]], "relaxed_in": "r²SCAN", "starting_structure": "a measured one from the Crystallography Open Database"}, "values": {"host_band_gap_eV": 4.76, "stable_charges": [0, -1], "further_charges_may_be_stable": true, "transition_levels": [{"charges": "0/-1", "above_valence_band_eV": 1.47, "below_conduction_band_eV": 3.29, "kind": "hole localised at the defect"}], "formation_energy_with_fermi_level_at_valence_band_top_eV": {"+1": 1.92, "0": 1.39, "-1": 2.86}, "formation_energy_with_fermi_level_in_mid_gap_eV": 0.48, "growth_for_these_energies": {"favours_the_defect": "most", "chemical_potentials_from_elements_at_0_K_eV": {"K": -2.57}, "in_equilibrium_with": ["O₂ gas at 1000 K and 1 bar", "solid K₂Te₂O₅ from the Materials Project"]}, "opposite_growth": {"chemical_potentials_from_elements_at_0_K_eV": {"K": -1.05}, "in_equilibrium_with": ["solid K₂Te from the Materials Project", "solid K₄TeO₅ from OQMD"], "adds_to_formation_energy_eV": 1.51}, "unpaired_electrons": {"0": 1, "-1": 0}, "capture_of_a_carrier": {"charge_before": 0, "captures": "electron", "zero_phonon_line_eV": 3.29, "relaxation_energy_eV": 1.77, "mean_phonon_energy_meV": 39, "huang_rhys_factor": 45.1, "classical_barrier_to_nonradiative_capture_eV": 0.33, "emission_peak_if_radiative_eV": 1.52, "emission_width_at_300_K_eV": 0.78}}, "ground_state": {"method": "r²SCAN", "program": "our DFT code", "energy_above_hull_meV_per_atom": 0, "magnetic_order": "none"}, "notes_on_the_results": {"notes": ["Charges from +1 to −1 were calculated, in a supercell of 72 atoms whose images lie 10.9 Å apart. There, at one mean-value k-point, away from Γ, VASP relaxed ten defect structures with PBEsol, and then, with r²SCAN, the best at each charge that the defect held. A relaxation stops, often at its first step in the second functional, once it is predicted to gain under 4 meV more in the first or 8 meV in the second, and that gain is counted. One that runs out of steps may have up to 50 meV left. The size correction (after Kumagai and Oba) uses a static permittivity of 5.6 to 7.1 by axis. Of three sites it is on the one that is lowest at a charge of −1, by 0.09 and 0.20 eV in PBEsol. Its other charges were started only there, and on another site its levels may differ.", "Aligned by the mean electrostatic potential, HSE06's valence-band top lies 0.59 eV below r²SCAN's, and its conduction-band bottom 0.28 eV above r²SCAN's, whose gap is 3.89 eV with the supercell's settings. These values leave out spin–orbit coupling, which hardly changes the ground state's gap. Unless it is said below, a deep level stays put while those edges move, so its depth changes by that edge's shift.", "At the level (0/−1) the hole is localised on a pair of O that were 2.83 Å apart. Its energy is taken from the orbital that it empties, in the distorted cell with that orbital filled, since r²SCAN would spread it out, and moves with the valence-band top from r²SCAN to HSE06. It isn't known whether the defect can turn positive, since no starting structure put a second hole into the first one's distortion.", "At a charge of −1, its 6 nearest O (at first 2.83 Å away) move about 0.35 Å outwards. At a charge of 0 the defect has the localised hole. It is shared by two O, which close from 2.83 to 2.40 Å and hold 52% and 39% of its orbital. Farther out, two O at 5.54 to 6.33 Å move most, by 1.14 to 1.27 Å.", "At a charge of +1 it or the atoms near it can rearrange, but the best such structure that was found misses being stable by 0.53 eV where it comes nearest: one O atom nearby moves 2.4 Å towards the site, and then has 1 Te at 1.85 Å, while 4 other O atoms move 1.3 to 2.0 Å, and two O have formed a bond of 1.47 Å.", "At a charge of 0 the defect can capture an electron from the conduction-band bottom, which frees 3.29 eV. The atoms then move, by 9.2 amu^½ Å in mass-weighted distance, and give 1.77 eV to phonons, so the emission peaks at 1.52 eV. Of that relaxation, 0.38 eV is the correction for the cell's size, mostly for the ions' polarisation beyond it. The motion and its forces are only those within the cell. By the forces that set off that motion, the phonons' mean energy is 39 meV, and so the Huang–Rhys factor is 45. That makes the band 0.62 eV wide at half its height in the cold, and 0.78 eV at 300 K. The two states' parabolas cross 0.33 eV up, which is the classical barrier to capture without light. Any error in HSE06's gap passes into these energies. Stiff modes rule the phonons' mean energy, so the Huang–Rhys factor is a lower bound. The electron is taken from its band's edge, though by this method it first traps itself in this crystal, by 0.63 eV, which would lower the zero-phonon line by as much. In our tests in GaN, this method's emission peaks were 0.15 to 0.9 eV too low.", "By this method a hole also traps itself in the perfect crystal, by 0.63 eV, so no more than the rest of its depth binds it to the defect.", "O₂ is taken as no richer than at 1000 K and 1 bar, and all else is at 0 K. With the Fermi level less than 1.90 eV below the conduction-band bottom its energy is below zero, so it would form until it had pushed the Fermi level back.", "Only the nearest neighbours are listed, so longer bonds may be left out. HSE06 often makes so wide a gap too narrow, by a few tenths of an eV or, in the widest, by over 2 eV, so levels may lie further from one edge or both than is given, and one just inside the true gap may be missed. The edges' error also passes into the formation energies of charged states, and of those with a shallow or localised carrier.", "Another form of this crystal is 3 meV per atom lower, so this one may be unstable to a distortion that this supercell can't hold."]}, "run_times": {"this_property": ["Our DFT code, r²SCAN single point (12 atoms, 4×4×4 k-mesh): 8 s on 4 vCPUs (AMD EPYC).", "Our DFT code, HSE06 single point with band energies (12 atoms, 3×3×3 k-mesh, bands at 3 k-points): 43 s on 16 vCPUs (AMD EPYC).", "Our DFT code, r²SCAN single point with band energies (12 atoms, 81 k-points, bands at 4 k-points): 9 s on 4 vCPUs (AMD EPYC).", "Our DFT code, r²SCAN DFPT Γ-point phonons, permittivity and Born charges with their ground state (12 atoms, 4×4×4 k-mesh, further k-points of its own for the field's response): 24 s on 16 vCPUs (AMD EPYC).", "pydefect, finite-size charge corrections, 12 runs: 2 to 3 s each on 4 vCPUs, summing to 30 s.", "Its runs, timed or not, include those on the perfect crystal, and any on an element, but not those behind its hull of competing phases."]}}